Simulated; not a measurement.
{"formula": "Ca2PdGe3", "space_group": "P6/mmm", "property": "orbital make-up of the electronic states", "method": {"name": "r²SCAN, with Löwdin's projections of the states", "program": "our DFT code", "known_error": "In our tests on 61 crystals, our DFT code and VASP agreed within 0.05 eV on a centre and 1 point on a share nine times in ten, but another choice of orbitals often changes a share by 10 to 60% of itself, and typically moves a centre by 0.1 eV, or by 0.3 for an early metal's d and 0.7 for a metal's p."}, "notes": ["Our DFT code projects the states on free atoms' orbitals, made orthogonal by Löwdin's method, and our own script averages over energy, so counts and shares are approximate.", "A shell's centre is the mean energy of the middle 80% of its filled states, over all its element's atoms, and its marks are the means around their 10% and 90% points. Its count includes its share of the bonds, so a formally empty shell has one too.", "Energies are from the Fermi level, and states are counted down to −12 eV, or −17 for Ge 4s and Ge 4p. A shell may have gaps between its marks, so its centre is a mean and needn't be a level. Weight in a distant band can pull a mark far out, and the centre too.", "Densities of states are of both spins, and are converged to about 5%, except beside narrow peaks and in dips. Those at the Fermi level are averaged over about 0.1 eV, so beside a steep edge they take in its tail.", "The rest of the states lies in shells that aren't named, such as most elements' outer s, or in no orbital, as between the atoms. Most metals' empty p shells aren't projected on, so their neighbours' counts and shares take in part of that weight.", "The empty d shell of Ca is projected on for the shares, and not for the counts.", "The d shell of Ca is wide enough to take in part of the neighbours' states, so its weight at the Fermi level can be too high."], "values": {"filled_shells": {"Pd 4d": {"electrons_per_atom": 9.5, "centre_eV": -3.21, "lower_mark_eV": -4.4, "upper_mark_eV": -1.8}, "Ge 4s": {"electrons_per_atom": 1.5, "centre_eV": -8.77, "lower_mark_eV": -11.2, "upper_mark_eV": -3.6}, "Ge 4p": {"electrons_per_atom": 3.3, "centre_eV": -2.84, "lower_mark_eV": -6.9, "upper_mark_eV": -0.7}}, "states_at_the_fermi_level_per_eV_per_atom": 0.21, "mean_states_per_eV_per_atom_in_ranges_from_the_fermi_level": {"−1.5 to 0 eV": 0.47, "−0.3 to 0 eV": 0.23, "0 to 0.3 eV": 0.21, "0 to 1.5 eV": 0.28}, "shares_at_the_fermi_level_percent": {"Ge 4p": 56, "Ca 3d": 25, "Pd 4d": 9, "Ge 4s": 1, "the rest": 8}, "states_at_the_fermi_level_per_eV_per_atom_of_its_element": {"Ca 3d": 0.16, "Pd 4d": 0.12, "Ge 4s": 0.006, "Ge 4p": 0.24}}, "structure": {"cell": {"a": 8.489, "c": 4.2}, "sites": [["Ca", "1a", 0, 0, 0], ["Ca", "3f", 0.5, 0, 0], ["Pd", "2d", "1/3", "2/3", 0.5], ["Ge", "6m", 0.1665, 0.333, 0.5]], "relaxed_in": "r²SCAN", "starting_structure": "a calculated one from the Open Quantum Materials Database"}, "ground_state": {"method": "r²SCAN", "program": "our DFT code", "energy_above_hull_meV_per_atom": 0, "magnetic_order": "none"}, "notes_on_the_results": {"notes": ["Within 1.5 eV of the Fermi level the density of states, per eV and atom and averaged over about 0.1 eV, is highest (0.78) at −1.30 eV. It stays above half of that from −2.63 to −0.58 eV. Within 1.5 eV of the Fermi level it is lowest (0.19) at +0.05 eV."]}, "run_times": {"this_property": ["Our DFT code, r²SCAN single point with density of states, 2 runs (12 atoms, 225 k-points, 1,296-point k-mesh for the density of states): 18 to 23 s each on 16 vCPUs.", "Of these, the runs added for the analysis of the shells (methods run: r²SCAN) used 4.8 vCPU-minutes.", "Of these, the runs added for the analysis of the Fermi level (methods run: r²SCAN) used 6.1 vCPU-minutes.", "A calculation may also rest on runs that weren't added for it."]}}